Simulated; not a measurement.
{"title": "Diffusion of Nb through HfB₂, by Hf vacancies", "series": ["Guests in HfB₂, on the Hf site", "Nb in conducting borides, oxides and phosphides, on a metal's site"], "method": "Plane-wave PAW DFT in our DFT code, in a neutral periodic cell of the ideal crystal, of fixed size, at 0 K, with no zero-point energy or spin–orbit coupling. The learned potential PET-OMat-S 1.0 proposed starting structures, and gives none of the values. r²SCAN relaxed them with quicker settings: a 2×2×2 k-mesh, a smearing of 0.2 eV, coarser grids, larger cores for a host's late metals, and plane waves that fade out around 390 eV. r²SCAN's energies are single points at those structures, on a 5×5×5 mesh (interpolated from a coarser one) with that cutoff at 390 eV and a search for lower electronic and magnetic states, and are extrapolated from a smearing of 0.1 eV to none. PBEsol, RPBE and optB86b-vdW gave single points on the coarse mesh, with spin only where r²SCAN has moments and with those structures stretched to each one's own lattice, and take r²SCAN's correction for the mesh.", "search": "The potential found 10 forms and tried 43 paths between them. r²SCAN then made 17 relaxations, screened the saddles that could matter by single points, and made 9 climbing-image elastic bands, from bent starts. No saddle's vibrations were calculated. The search allows one vacancy, within 5.7 Å of the guest, and at most one host atom on a wrong site, so it leaves out clusters of vacancies. This is diffusion through the perfect lattice, while in a real film grain boundaries are often much faster.", "definitions": "The migration barrier is the highest saddle of the lowest path found on which the guest can travel without end, over the defect's lowest form. The pair has to travel as a whole, so the vacancy must also get round the guest, or leave it and come back. A binding energy is positive where the two attract. The activation energies are the highest saddle over the lone guest on its site, with and without the cost of making the vacancy, and hold at low temperature while few guests are paired. But where a vacancy costs less than the binding energy, most guests on these sites are paired in equilibrium, so the one with equilibrium vacancies counts from the pair, and equals the migration barrier. Clusters aren't allowed for. A guest that prefers another sort of site has to pay that difference too. A removed host atom goes to a reservoir at either of two limits. Each is where the host meets that pure element (hexagonal close-packed Hf; α-rhombohedral B) or, if that comes first, where the other element's vacancies cost nothing. Each method has its own limits, which are named as in r²SCAN. These are outer bounds, which ignore antisites, the host's other compounds and any that the guest would form. A relaxation volume is by how much the defect would swell the crystal at a fixed shape (which the bulk modulus also assumes), and directions are on the conventional cell's three axes.", "known_errors": "Against measurements, the main method's activation energies with equilibrium vacancies, taken at a pure element's chemical potential or midway between the two and not at these records' narrower limits, were 51% off on average (2.25 eV, and at worst 101% too high, for Mo in MoSi₂) for 10 cases in TiC, ZrC, NbC, NiAl, MoSi₂, TiSi₂, CoSi₂ and TiN, and 9 were too high. That misses our mark for the values. The other functionals erred alike. The cell's size and the search's limits explain a part. The rest, which wasn't tested, is probably that real samples are off stoichiometry, and diffuse by clusters of defects or along boundaries. So diffusion in a real film may be many decades faster. The barrier wasn't checked apart from the other terms. In tests, a final mesh 1.6 times as dense moved 9 barriers by 0.01 eV on average (0.4% of their size, and 0.03 eV at most), and 21 vacancies' formation energies by 0.03 eV on average (1.4% of their size, and 0.13 eV at most). Cells of twice the size moved 14 barriers by 0.09 eV on average (3.0% of their size, and 0.39 eV at most), and 12 vacancies' formation energies by 0.07 eV on average (2.3% of their size, and 0.29 eV at most). VASP in our DFT code's place moved 7 barriers by 0.01 eV on average (0.3% of their size, and 0.02 eV at most), and 4 vacancies' formation energies by 0.01 eV on average (0.3% of their size, and 0.02 eV at most). The search can miss a lower path or form. Of 53 routes that a test searched again, twice as hard and with other potentials, 4 ended with a saddle or a resting form over 0.1 eV lower, and 2 with one that much higher, by up to 23% of the barrier. Binding energies are less sure in proportion. The denser mesh moved 7 of them by 0.03 eV on average (9% of their size, and 0.06 eV at most), and the larger cells moved 10 by 0.04 eV (10%, and 0.14 eV at most).", "host": {"name": "HfB₂", "structure": "AlB₂ type", "space_group": "P6/mmm (191)", "r²SCAN lattice constants, Å": [3.137, 3.137, 3.479], "r²SCAN bulk modulus, GPa": 258, "supercell": "192 sites, at least 12.55 Å from their images", "formation energy, eV per atom": {"r²SCAN": -1.07, "PBEsol": -1.08, "RPBE": -0.98, "optB86b-vdW": -1.04}, "r²SCAN mean Bader charges, e": {"Hf": 1.7, "B": -0.85}, "r²SCAN chemical potentials, in eV from the pure elements'": {"Hf-rich": {"Hf": 0.0, "B": -1.6}, "B-rich": {"Hf": -3.21, "B": 0.0}}}, "values": {"migration barrier, eV": {"r²SCAN": 7.05, "PBEsol": 7.24, "RPBE": 6.79, "optB86b-vdW": 6.96}, "vacancy's formation energy, eV": {"against pure Hf": {"r²SCAN": 4.62, "PBEsol": 5.1, "RPBE": 4.33, "optB86b-vdW": 4.76}, "Hf-rich": {"r²SCAN": 4.62, "PBEsol": 5.1, "RPBE": 4.33, "optB86b-vdW": 4.76}, "B-rich": {"r²SCAN": 1.41, "PBEsol": 1.86, "RPBE": 1.39, "optB86b-vdW": 1.63}}, "activation energy with equilibrium vacancies, eV": {"Hf-rich": {"r²SCAN": 11.37, "PBEsol": 12.02, "RPBE": 10.82, "optB86b-vdW": 11.41}, "B-rich": {"r²SCAN": 8.16, "PBEsol": 8.78, "RPBE": 7.88, "optB86b-vdW": 8.29}}, "binding energy of the lowest pair, eV": {"r²SCAN": 0.31, "PBEsol": 0.32, "RPBE": 0.3, "optB86b-vdW": 0.31}, "activation energy at a fixed concentration of vacancies, eV": {"r²SCAN": 6.74, "PBEsol": 6.92, "RPBE": 6.49, "optB86b-vdW": 6.66}, "r²SCAN binding energy of a pair 5.43 Å apart, partly with the quicker settings, eV": 0.12, "the path's highest hop that moves the guest": {"in which": "the guest moves 3.08 Å", "its top over the lowest pair, eV": {"r²SCAN": 7.05, "PBEsol": 7.24, "RPBE": 6.79, "optB86b-vdW": 6.96}}, "directions": "That barrier is for travel within the (0 0 1) plane or any equivalent. A vacancy that goes further than 5.7 Å from the guest wasn't tried, and might open more directions at that barrier.", "migration barrier in all three dimensions (an upper bound), eV": {"r²SCAN": 9.05, "PBEsol": 9.15, "RPBE": 8.55, "optB86b-vdW": 8.93}, "agreement": "r²SCAN, PBEsol, RPBE and optB86b-vdW put the migration barrier from 6.79 to 7.24 eV, a spread of 6% of r²SCAN's value."}, "rates": {"about": "Each is log₁₀ of a rate in s⁻¹, as ν exp(−E/kT) with that functional's energy. ν is 6.2 THz, the frequency in a sine-shaped well of the limiting hop's r²SCAN height, length and mass. That leaves out the entropy and the number of equivalent hops, which can add two or more decades, and an error of 0.1 eV is 0.75 decades at 400 °C.", "one pair's passages over the highest saddle": {"100 °C": {"r²SCAN": -82.5, "PBEsol": -85.0, "RPBE": -78.9, "optB86b-vdW": -81.2}, "400 °C": {"r²SCAN": -40.0, "PBEsol": -41.4, "RPBE": -38.0, "optB86b-vdW": -39.3}, "800 °C": {"r²SCAN": -20.3, "PBEsol": -21.2, "RPBE": -19.1, "optB86b-vdW": -19.9}}}, "the lowest form, in r²SCAN": {"form": "The guest is on a site of Hf, 0.03 Å from its centre. Empty site: Hf (3.1 Å from the guest).", "guest's nearest atoms' distances, Å": {"B": [2.47, 2.47, 2.47, 2.47, 2.5, 2.5, 2.5, 2.5, 2.52, 2.52, 2.52, 2.52], "Hf": [3.1, 3.1, 3.14, 3.14, 3.15]}, "guest's Bader charge, e": 1.4, "guest's Bader volume, Å³": 12.4, "guest's moment, μB": 0.0, "relaxation volume, Å³": -5.6, "atoms around the guest (x y z from it, Å)": "B -1.55 -0.91 -1.70; B -0.01 -1.80 -1.70; B -1.55 -0.91 1.70; B -0.01 -1.80 1.70; B 1.56 -0.88 -1.74; B -1.55 0.91 -1.74; B -1.55 0.91 1.74; B 1.56 -0.88 1.74; B 0.01 1.82 -1.73; B 1.57 0.92 -1.74; B 0.01 1.82 1.74; B 1.57 0.92 1.74; Hf -3.10 -0.01 0.00; Hf 1.54 -2.69 0.00; Hf 3.14 0.02 0.00; Hf -1.55 2.73 0.00; Hf 1.58 2.73 0.00; Hf 0.01 0.02 -3.47; Hf 0.01 0.02 3.47"}, "the highest saddle, in r²SCAN": {"on a hop in which": "the guest moves 3.08 Å", "guest's nearest atoms' distances, Å": {"B": [2.17, 2.18, 2.2, 2.21], "Hf": [2.72, 2.79]}, "guest's Bader charge, e": 1.26, "guest's Bader volume, Å³": 14.4, "guest's moment, μB": 0.0, "relaxation volume, Å³": 2.2, "atoms around the guest (x y z from it, Å)": "B -0.76 0.44 1.99; B -0.76 0.44 -1.99; B 0.89 -0.51 1.95; B 0.89 -0.51 -1.96; Hf -2.35 1.36 0.00; Hf 2.42 -1.39 0.00; B -2.24 -0.49 1.72; B -2.24 -0.49 -1.73; B -0.70 2.19 1.72; B -0.70 2.19 -1.73; B 0.81 -2.26 1.73; B 2.37 0.43 1.73; B 0.81 -2.26 -1.74; B 2.37 0.43 -1.73"}, "path": {"about": "Energies here are r²SCAN's with the quicker settings, over form A, which is the lowest with the final ones. These hops can be repeated without end, and each round advances the guest by 1.57 Å along [0 1 0] on average.", "forms": {"A": {"energy, eV": 0.0, "form": "The guest is on a site of Hf, 0.03 Å from its centre. Empty site: Hf (3.1 Å from the guest)."}}, "hops": [{"from": "A", "to": "A", "in which": "the guest moves 3.08 Å", "top, eV": 6.97}, {"from": "A", "to": "A", "in which": "an atom of Hf moves 3.05 Å", "top, eV": 6.55}]}, "run_times": ["r²SCAN relaxation of the perfect supercell, in our DFT code (192 atoms): 156 s on 16 vCPUs (AMD EPYC).", "r²SCAN single points at the full cutoff, on the fine mesh with a search for lower electronic states, and on the coarse mesh, in our DFT code, 2 runs (191 to 192 atoms): 618 to 820 s each on 32 vCPUs (AMD EPYC, Intel Xeon).", "single points in PBEsol, RPBE, optB86b-vdW, in our DFT code, 2 runs (191 to 192 atoms): 311 to 330 s each on 8 vCPUs (AMD EPYC).", "relaxations of a reference crystal or molecule in each functional, in our DFT code, 8 runs (1 to 36 atoms): 5 to 49 s each on 8 vCPUs (AMD EPYC).", "a search for forms and paths with the learned potential PET-OMat-S 1.0, which only proposes structures (191 atoms): 1,272 s on 8 vCPUs (Intel Xeon).", "a stretch of the search for the lowest path, which is many r²SCAN relaxations and elastic bands, in our DFT code (191 atoms): 502 s on one H100.", "r²SCAN single points at the full cutoff, on the fine mesh with a search for lower electronic states, and on the coarse mesh, in our DFT code, 4 runs (191 to 192 atoms): 40 to 51 s each on one H100.", "single points in PBEsol, RPBE, optB86b-vdW, in our DFT code, 2 runs (191 to 192 atoms): 19 to 24 s each on one H100.", "a search for single sites' forms with the learned potential PET-OMat-S 1.0, which only proposes structures, 2 runs (191 to 192 atoms): 97 to 1,089 s each on 4 vCPUs (AMD EPYC, Intel Xeon).", "r²SCAN relaxations of one site, in our DFT code, 2 runs (191 to 192 atoms): 166 to 522 s each on 8 vCPUs (AMD EPYC, AMD EPYC 9755)."]}